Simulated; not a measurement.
{"material": "amorphous SiO₂/largely crystalline HfO₂ with an oxide layer of 50% Al and 50% Na", "family": "dipole layers between amorphous silica and largely crystalline hafnia", "design": {"dopant": "Na", "codopant": "Al", "share": 50}, "added_cations_1e14_per_cm2": {"Al": 3.63, "Na": 3.63}, "method": "Learned potentials made this structure. NEP89 quenched the two films, and PET-MAD relaxed them, and then, with every mass set to 25 u, melted the middle of the stack at 5000 K, held it at 3200 K for 4.5 ps, cooled it to 1400 K in 9 ps and then to 100 K, and relaxed it. r²SCAN at 500 eV (PAW, Γ point, dipole correction) then relaxed it for up to 12 steps, towards 0.12 eV/Å. Atoms tagged 0 stayed where the potentials put them, and those tagged 2 moved as one body. The undoped stacks' and crystalline oxides' values were calculated beforehand in the DFT code, with the same PAW files. A threshold shift is the vacuum step of a blank, which is the same stack with a layer of HfO₂, less this stack's.", "check_against_measurements": "This method missed its check: for six elements, differences between mean shifts were 0.32 V off, where 0.25 was allowed and predicting no change gives 0.44. That supports a large change's direction, and not its size. The other quantities are unchecked. Measured with Al alone, in other stacks: +40 mV for each 10¹⁴/cm² (Suarez-Segovia et al., IEEE Electron Device Letters), and +0.12 V for 0.56 nm of its oxide (Zheng et al., IEEE Transactions on Electron Devices, 2022). No measured shift was compared for Na.", "limits": "There is no silicon channel, gate metal or fixed charge, and the layer was put at the interface by hand. The potentials have no explicit long-range electrostatics. PET-MAD's energies favour large dipoles more than r²SCAN's do, so it probably exaggerates differences between layers. The slab's free faces can set its gap. The melt's height is fixed by an assumed volume for each oxide, which the added thickness mostly repeats.", "note": "This is one small glass. Its step scatters from glass to glass by 0.6 to 1.2 V, depending on the layer, so only the mean of many is a prediction. A state's shares are as the DFT code divides it among the atoms, and another division would give other shares.", "zero_of_the_shifts": "The blank only adds HfO₂ to HfO₂, which should shift nothing, yet its vacuum step lies 0.26 ± 0.05 V from that of the stack with no layer, for an unknown cause. So the zero of these shifts is unsure by about that much, and those from the blank were mostly more negative than the measured ones.", "threshold_shift_of_all_cells_V": {"mean": -0.811, "standard_error": 0.077, "cells": 125, "mean_from_the_stack_with_no_layer": -0.545}, "r2SCAN": {"vacuum_step_hafnia_less_silica_eV": -1.111, "slab_gap_eV": 4.021, "highest_filled_state_shares": {"Si": 0.0, "O": 0.94, "Hf": 0.06, "Al": 0.0, "Na": 0.0}, "lowest_empty_state_shares": {"Si": 0.0, "O": 0.45, "Hf": 0.54, "Al": 0.0, "Na": 0.01}, "threshold_shift_V": -0.429, "largest_force_left_eV_per_angstrom": 0.101, "dopants": {"Al": {"effective_coordination_number": 4.18, "oxygen_bond_angstrom": 1.794, "share_of_its_oxygens_on_Si": 0.31, "share_of_its_oxygens_on_Hf": 0.69}, "Na": {"effective_coordination_number": 4.78, "oxygen_bond_angstrom": 2.461, "share_of_its_oxygens_on_Si": 0.45, "share_of_its_oxygens_on_Hf": 0.6}}, "Si_O_Si_bridges": 44, "oxygens_on_one_Si": 8, "O_O_bonds": 0}, "structure_from_the_learned_potentials": {"cell_angstrom": [10.5, 10.5, 29.0], "elements": "Si O Si O O O O Si Si Si O Si Si O O O O O Si O O O Si Si O O Si O O Si Si O Si O O O O O Si O O Si O O O O O Si Si O O O O Si Si O O O O O O Si Si O O O O Si O Si O O O Hf Hf O Hf Hf O Hf Hf O O O O O O O O O Hf Hf Hf O O O O O O O Hf Hf Hf Hf O O O O Hf O O O Hf O O Hf O O O O O Hf O O O O O Hf O O O O Hf O Hf Hf Hf Hf O O O O O Hf O Al Na Na O Al O Al O Al Na O O O Na O", "tags": "1111100100001101100111010101011000010011100001010010110000011100101110112221112112112111112221111212111212121111121222121121221211121111121112211111111111111111", "positions_angstrom": [[6.351, 6.851, 9.85], [0.37, 1.126, 12.483], [1.655, 4.414, 10.929], [10.463, 8.422, 12.869], [7.272, 0.328, 10.076], [4.228, 0.771, 6.229], [3.615, 0.023, 8.584], [9.895, 6.106, 10.202], [8.544, 1.323, 6.345], [1.654, 8.799, 6.849], [7.317, 7.693, 6.326], [6.32, 3.353, 6.381], [6.533, 6.184, 12.723], [7.252, 2.947, 10.12], [10.498, 6.438, 8.77], [6.687, 5.909, 11.128], [8.96, 4.829, 10.014], [3.289, 8.769, 6.68], [4.272, 9.977, 7.199], [6.585, 8.38, 10.258], [2.005, 2.937, 18.81], [6.322, 4.891, 13.654], [1.027, 1.058, 6.06], [5.822, 2.89, 9.426], [3.034, 5.487, 8.246], [4.9, 1.814, 10.216], [7.544, 6.204, 6.969], [9.158, 7.348, 10.898], [8.376, 9.32, 8.209], [4.934, 1.32, 11.776], [8.589, 3.473, 10.795], [3.107, 3.1, 7.355], [0.102, 6.146, 7.19], [7.594, 2.522, 5.796], [7.888, 10.376, 5.929], [9.858, 2.484, 10.527], [9.104, 5.886, 6.662], [1.35, 9.315, 8.391], [0.167, 1.122, 10.876], [9.781, 10.475, 10.142], [0.588, 5.623, 11.204], [2.081, 4.222, 7.89], [1.308, 1.248, 7.666], [0.946, 4.78, 6.883], [2.177, 1.953, 5.282], [1.469, 3.502, 12.265], [8.712, 1.345, 7.989], [6.863, 9.676, 11.135], [7.343, 9.203, 6.929], [6.665, 4.953, 6.388], [9.249, 7.867, 15.389], [1.139, 9.95, 5.802], [5.659, 10.33, 11.961], [3.966, 5.448, 9.57], [8.544, 0.18, 9.113], [5.803, 9.532, 7.321], [6.145, 2.661, 7.859], [0.892, 7.412, 6.541], [7.179, 6.339, 8.548], [8.362, 3.684, 12.359], [1.508, 3.806, 9.407], [0.822, 2.425, 13.408], [2.012, 0.276, 8.777], [4.918, 3.121, 5.544], [3.123, 5.134, 10.95], [10.025, 1.533, 5.7], [1.639, 0.896, 10.21], [9.008, 8.031, 12.382], [5.068, 4.301, 9.468], [3.613, 2.255, 6.055], [4.75, 6.84, 9.59], [8.014, 9.331, 12.246], [2.164, 9.757, 21.869], [9.17, 8.086, 22.999], [0.431, 5.649, 21.391], [0.281, 6.12, 19.371], [9.142, 2.749, 20.85], [0.665, 4.395, 18.35], [9.179, 4.66, 21.896], [3.347, 6.897, 17.472], [5.849, 7.594, 19.134], [7.42, 6.841, 23.127], [3.934, 6.807, 15.62], [7.434, 1.375, 20.614], [5.668, 1.694, 22.573], [5.86, 0.444, 17.73], [7.438, 8.76, 19.271], [7.356, 2.368, 14.901], [5.203, 7.056, 12.952], [8.892, 6.637, 17.489], [3.911, 0.358, 22.406], [7.412, 0.358, 22.418], [5.667, 8.094, 22.993], [2.187, 0.022, 17.85], [0.117, 4.66, 16.396], [9.28, 3.735, 18.388], [2.66, 5.006, 17.607], [3.922, 9.28, 23.709], [9.918, 9.254, 18.212], [9.17, 1.69, 22.589], [0.568, 10.183, 16.898], [0.161, 6.676, 16.156], [9.092, 3.002, 16.067], [3.931, 5.652, 21.389], [4.04, 1.07, 20.421], [2.169, 1.694, 22.571], [5.428, 3.931, 17.773], [2.159, 7.187, 21.192], [7.336, 4.656, 17.976], [4.299, 8.68, 18.344], [0.334, 1.404, 20.648], [3.923, 2.048, 17.48], [2.058, 2.768, 20.828], [5.681, 4.666, 21.886], [7.349, 3.788, 20.222], [0.41, 0.356, 22.416], [5.661, 7.186, 21.187], [3.92, 6.839, 23.13], [7.862, 4.894, 15.996], [0.416, 9.276, 23.718], [1.986, 2.03, 14.436], [5.759, 2.021, 16.569], [7.41, 9.279, 23.718], [9.989, 1.314, 16.648], [2.18, 4.664, 21.888], [0.421, 6.835, 23.136], [3.2, 8.818, 13.805], [7.435, 5.65, 21.389], [0.378, 3.815, 20.437], [6.217, 8.32, 15.078], [7.504, 2.567, 17.388], [5.669, 9.759, 21.857], [3.118, 0.408, 14.23], [7.455, 6.154, 19.495], [9.139, 7.71, 19.14], [7.514, 6.971, 15.8], [5.736, 2.769, 20.888], [2.166, 8.089, 22.998], [5.773, 2.375, 12.618], [8.024, 6.881, 13.199], [4.206, 6.218, 19.387], [9.173, 7.183, 21.191], [9.164, 9.753, 21.872], [4.005, 0.249, 18.502], [6.223, 6.619, 17.386], [4.637, 7.872, 14.409], [6.833, 10.398, 14.229], [10.068, 5.173, 13.336], [10.114, 3.065, 14.242], [1.38, 8.369, 13.955], [4.787, 0.826, 15.115], [7.01, 3.272, 13.42], [1.276, 9.806, 15.03], [3.667, 3.649, 18.273], [3.686, 5.143, 13.755], [1.536, 7.666, 17.169], [1.168, 6.692, 14.455], [3.984, 3.638, 20.206], [8.02, 0.362, 18.482], [3.489, 1.03, 12.398]]}, "structure_after_r2SCAN": {"cell_angstrom": [10.5, 10.5, 29.0], "elements": "Si O Si O O O O Si Si Si O Si Si O O O O O Si O O O Si Si O O Si O O Si Si O Si O O O O O Si O O Si O O O O O Si Si O O O O Si Si O O O O O O Si Si O O O O Si O Si O O O Hf Hf O Hf Hf O Hf Hf O O O O O O O O O Hf Hf Hf O O O O O O O Hf Hf Hf Hf O O O O Hf O O O Hf O O Hf O O O O O Hf O O O O O Hf O O O O Hf O Hf Hf Hf Hf O O O O O Hf O Al Na Na O Al O Al O Al Na O O O Na O", "tags": "1111100100001101100111010101011000010011100001010010110000011100101110112221112112112111112221111212111212121111121222121121221211121111121112211111111111111111", "positions_angstrom": [[6.359, 6.861, 9.847], [0.375, 1.182, 12.482], [1.681, 4.436, 10.907], [10.534, 8.48, 12.767], [7.272, 0.342, 10.072], [4.228, 0.771, 6.229], [3.615, 0.023, 8.584], [9.895, 6.109, 10.196], [8.544, 1.323, 6.345], [1.654, 8.799, 6.849], [7.317, 7.693, 6.326], [6.32, 3.353, 6.381], [6.562, 6.216, 12.736], [7.272, 2.966, 10.11], [10.498, 6.438, 8.77], [6.699, 5.946, 11.141], [8.963, 4.841, 9.954], [3.289, 8.769, 6.68], [4.272, 9.977, 7.199], [6.62, 8.39, 10.22], [2.25, 3.2, 18.76], [6.352, 4.896, 13.618], [1.027, 1.058, 6.06], [5.836, 2.914, 9.428], [3.034, 5.487, 8.246], [4.917, 1.86, 10.249], [7.544, 6.204, 6.969], [9.159, 7.346, 10.897], [8.376, 9.32, 8.209], [5.01, 1.322, 11.794], [8.616, 3.499, 10.761], [3.107, 3.1, 7.355], [0.102, 6.146, 7.19], [7.594, 2.522, 5.796], [7.888, 10.376, 5.929], [9.872, 2.499, 10.496], [9.104, 5.886, 6.662], [1.35, 9.315, 8.391], [0.174, 1.142, 10.871], [9.785, 10.488, 10.144], [0.585, 5.617, 11.195], [2.081, 4.222, 7.89], [1.308, 1.248, 7.666], [0.946, 4.78, 6.883], [2.177, 1.953, 5.282], [1.533, 3.512, 12.224], [8.712, 1.345, 7.989], [6.864, 9.675, 11.115], [7.343, 9.203, 6.929], [6.665, 4.953, 6.388], [9.46, 8.054, 15.255], [1.139, 9.95, 5.802], [5.612, 10.273, 11.907], [3.979, 5.472, 9.556], [8.544, 0.18, 9.113], [5.803, 9.532, 7.321], [6.145, 2.661, 7.859], [0.892, 7.412, 6.541], [7.179, 6.339, 8.548], [8.435, 3.765, 12.321], [1.517, 3.806, 9.4], [0.882, 2.483, 13.376], [2.012, 0.276, 8.777], [4.918, 3.121, 5.544], [3.126, 5.186, 10.924], [10.025, 1.533, 5.7], [1.647, 0.898, 10.214], [9.053, 8.079, 12.358], [5.092, 4.333, 9.46], [3.613, 2.255, 6.055], [4.76, 6.865, 9.579], [8.032, 9.358, 12.22], [2.422, 10.08, 21.802], [9.428, 8.408, 22.933], [0.689, 5.972, 21.324], [0.523, 6.399, 19.299], [9.404, 3.08, 20.762], [0.902, 4.64, 18.316], [9.438, 4.982, 21.83], [3.479, 7.244, 17.505], [6.099, 7.896, 19.052], [7.679, 7.164, 23.06], [4.104, 7.119, 15.685], [7.682, 1.7, 20.554], [5.926, 2.016, 22.507], [6.068, 0.724, 17.719], [7.687, 9.051, 19.177], [7.512, 2.529, 14.912], [5.274, 7.131, 13.003], [9.132, 6.909, 17.405], [4.169, 0.681, 22.34], [7.67, 0.68, 22.351], [5.926, 8.417, 22.926], [2.544, 0.267, 17.369], [0.327, 4.84, 16.351], [9.516, 3.982, 18.427], [2.866, 5.312, 17.591], [4.181, 9.603, 23.643], [10.216, 9.558, 18.257], [9.429, 2.012, 22.523], [0.757, 10.379, 16.788], [0.346, 6.862, 16.07], [9.288, 3.207, 16.04], [4.189, 5.975, 21.323], [4.228, 1.367, 20.341], [2.428, 2.016, 22.505], [5.669, 4.245, 17.757], [2.417, 7.51, 21.126], [7.573, 4.949, 17.931], [4.505, 8.976, 18.32], [0.597, 1.712, 20.581], [4.162, 2.379, 17.456], [2.328, 3.072, 20.781], [5.939, 4.989, 21.82], [7.599, 4.114, 20.177], [0.668, 0.678, 22.35], [5.919, 7.509, 21.12], [4.178, 7.162, 23.063], [8.09, 5.134, 15.928], [0.674, 9.598, 23.651], [2.021, 2.124, 14.443], [5.982, 2.296, 16.544], [7.668, 9.601, 23.651], [10.173, 1.522, 16.618], [2.438, 4.986, 21.821], [0.679, 7.158, 23.07], [3.327, 8.998, 13.805], [7.694, 5.973, 21.322], [0.656, 4.124, 20.404], [6.398, 8.554, 14.991], [7.725, 2.85, 17.379], [5.928, 10.081, 21.791], [3.232, 0.559, 14.333], [7.71, 6.463, 19.429], [9.388, 7.984, 19.068], [7.712, 7.209, 15.702], [5.994, 3.094, 20.826], [2.425, 8.412, 22.931], [6.034, 2.226, 12.616], [8.068, 6.927, 13.22], [4.442, 6.528, 19.333], [9.432, 7.505, 21.125], [9.422, 10.076, 21.805], [4.205, 0.556, 18.398], [6.492, 6.895, 17.328], [4.795, 8.092, 14.395], [6.916, 10.662, 14.139], [10.117, 5.278, 13.304], [10.202, 3.202, 14.188], [1.478, 8.532, 13.836], [4.917, 1.052, 15.16], [7.11, 3.326, 13.39], [1.296, 9.945, 14.894], [3.912, 3.975, 18.244], [3.421, 5.554, 14.001], [1.654, 7.94, 17.079], [1.374, 6.845, 14.364], [4.234, 3.958, 20.151], [8.264, 0.651, 18.453], [3.58, 1.16, 12.49]]}, "run_times": ["melt and quench of 2 cells with the learned potential PET-MAD, 64 runs (160 atoms): 2,497 to 6,176 s each on 4 vCPUs (AMD EPYC, Intel Xeon).", "r²SCAN relaxation, 125 runs (160 atoms): 102 to 936 s each on 16 vCPUs (AMD EPYC, Intel Xeon).", "HSE06 single point, 4 runs (160 atoms): 386 to 855 s each on 16 vCPUs (AMD EPYC, Intel Xeon)."]}